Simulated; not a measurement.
{"formula": "Mg2C3", "space_group": "Pnnm", "property": "core-level binding energy in X-ray photoemission", "of": {"line": "C 1s"}, "method": {"name": "HSE06 without the valence electrons' spin–orbit coupling, with a core electron taken out of one atom in a supercell of 80 atoms, and the valence electrons relaxed (ΔSCF)", "program": "dft", "known_error": "In our tests without moments, this calculation in HSE06 missed 25 measured lines of B to Ti by 0.45 eV on average, mostly on the low side."}, "notes": ["The hole leaves the supercell charged. The DFT code adds 0.41 eV for its periodic images, with the electrons' permittivity of 3.6 to 7.0 that it gives in r²SCAN.", "Counted from the valence band's top, an energy tells as much of that top as of the atom's charge, and a spectrum that is counted from the Fermi level would lie higher.", "The sites of C are numbered as the structure lists them, and a value without a site is the mean over its atoms.", "The energies are the calculation's own, with no measured line to set their scale. In the supercell, the DFT code's search for a lower state of the electrons was off. Satellites, vibrations and surfaces are left out.", "The remaining notes are on the crystal's structure and ground state.", "The gap in r²SCAN is typically 20 to 30% too narrow, by our tests."], "structure": {"cell": {"a": 5.264, "b": 6.401, "c": 3.718}, "sites": [["Mg", "4g", 0.3917, 0.2089, 0], ["C", "2a", 0, 0, 0], ["C", "4g", 0.207, 0.8827, 0]], "relaxed_in": "r²SCAN", "starting_structure": "a calculated one from the Materials Project"}, "values": {"binding_energy_from_the_valence_band_top_eV": 282.38, "binding_energy_from_the_valence_band_top_by_site_eV": {"C1": 284.21, "C2": 281.46}, "counted_from": "the valence band's top"}, "ground_state": {"method": "r²SCAN", "program": "dft", "energy_above_hull_meV_per_atom": 59, "magnetic_order": "none"}, "notes_on_the_results": {"notes": ["The same calculation in plain r²SCAN gives a mean of 283.04 eV. Part of that difference is the core's own, and alike in all of the element's crystals."]}, "run_times": {"this_property": ["HSE06 single point (10 atoms, 64 k-points): 7 s on 16 vCPUs (AMD EPYC).", "r²SCAN DFPT permittivity and Born charges with their ground state (10 atoms, 144 k-points, further k-points of its own for the field's response): 6 s on 16 vCPUs (AMD EPYC).", "pydefect, image-charge correction: 2 s on 4 vCPUs (Intel Xeon).", "HSE06 ΔSCF core-level binding energy from a ground state and a spin-polarised core-hole run, 2 runs (80 atoms, 2×2×2 k-mesh): 14 to 16 min each on 32 vCPUs (AMD EPYC).", "r²SCAN single point (10 atoms, 64 k-points): 5 s on 4 vCPUs (AMD EPYC).", "r²SCAN ΔSCF core-level binding energy from a ground state and a spin-polarised core-hole run, 2 runs (80 atoms, 2×2×2 k-mesh): 75 s to 2.5 min each on 16 vCPUs.", "Together these used 17 vCPU-hours."]}}